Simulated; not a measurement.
{"formula": "CsTmZnTe3", "space_group": "Cmcm", "property": "relaxed structure and formation energy", "method": {"name": "r²SCAN+rVV10", "program": "our DFT code", "known_error": "On compounds with a large volume per atom in our tests, it missed measured formation enthalpies by 0.06 eV per atom and volumes by 1.7% on average. Its competing phases and elements may have used one too. Put on one zero, their energies agreed within 0.13 meV per atom in nine of ten, but about one magnetic run in fifty ended in another state."}, "notes": ["A learned potential took the relaxation's first steps, and DFT finished it. No distortion of lower symmetry was looked for, except any that an order of spins or orbitals brings, so the crystal may be unstable against one.", "The values with spin–orbit coupling rest on a further run, with no atom moved. All the others leave it out. In our tests on six compounds, our DFT code and VASP differed by 0.01 eV per atom on average in the coupling's effect on the formation energy.", "The hull is built from a list of measured and predicted phases of these elements, in the same method. Most of those were relaxed by a learned potential and then loosely by DFT, which in a few left the potential's cell as it was.", "A label such as Te1 counts that element's sites, in the structure's order.", "The formation energy is relative to bcc Cs, hcp Tm (taken without spin, though weak 5d moments would lower that metal by about 25 meV per atom in r²SCAN with 4f frozen), hcp Zn and trigonal Te.", "Our list of phases has no other structure of this formula, so none was compared.", "Tm is calculated as trivalent, with its 4f electrons held in the core, so their moment and levels are left out. Its PAW file is pslibrary's, regenerated with an added f projector that was set by agreement with VASP.", "Holding 4f in the core leaves false steps in formation energy from one lanthanide to the next. The energy above the hull mostly cancels these steps. A frozen 4f shell overstates the lanthanides' contraction. In our r²SCAN tests against measured cells, insulators' volumes were typically 2% too large with Pr or Nd and 1 to 2% too small with Dy to Tm, against 0.5% too large with Y, La or Lu. Tm's empty 4f level may really lie below the conduction band, and narrow the gap.", "The gap in r²SCAN+rVV10 is typically 20 to 30% too narrow, by our tests.", "With spin–orbit coupling a gap in r²SCAN+rVV10 is usually too narrow, so it needn't be nearer the real one than the gap without.", "Its values with spin–orbit coupling are our DFT code's without it, plus the changes that VASP finds in r²SCAN, since our DFT code can't add it with our PAW files that hold 4f electrons in the core."], "structure": {"cell": {"a": 4.346, "b": 16.742, "c": 11.509}, "sites": [["Cs", "4c", 0, 0.2549, 0.25], ["Tm", "4a", 0, 0, 0], ["Zn", "4c", 0, 0.5401, 0.25], ["Te", "4c", 0, 0.9419, 0.25], ["Te", "8f", 0, 0.3784, 0.5547]], "relaxed_in": "r²SCAN+rVV10", "before_relaxation": {"source": "a measured one from the Crystallography Open Database", "space_group": "Cmcm", "cell": {"a": 4.347, "b": 16.712, "c": 11.516}, "sites": [["Cs", "4c", 0, 0.2551, 0.25], ["Tm", "4a", 0, 0, 0], ["Zn", "4c", 0, 0.5396, 0.25], ["Te", "4c", 0, 0.9411, 0.25], ["Te", "8f", 0, 0.3784, 0.5545]]}}, "values": {"formation_energy_eV_per_atom": -1.293, "energy_above_hull_meV_per_atom": 0, "band_gap_eV": 1.72, "gap_is_direct": true, "least_direct_gap_eV": 1.72, "density_g_per_cm3": 5.95, "volume_Å3_per_atom": 34.89, "magnetic_order_without_4f_moments": "none", "formation_energy_with_spin_orbit_eV_per_atom": -1.28, "band_gap_with_spin_orbit_eV": 1.48, "least_direct_gap_with_spin_orbit_eV": 1.48, "dimensions_of_bonding": 3, "is_polar": false, "nearest_neighbours_Å": {"Zn–Te": 2.63, "Tm–Te": 3.04, "Cs–Te": 3.81}, "neighbours": {"Cs": "8 Te (2 at 3.81, 4 at 3.84 and 2 at 4.07 Å)", "Tm": "6 Te at 3.04 Å [TmTe₆ octahedron]", "Zn": "4 Te (2 at 2.63 and 2 at 2.72 Å) [ZnTe₄ tetrahedron, angles 106 to 117°]", "Te1": "2 Zn at 2.72 Å (106° apart), 2 Tm at 3.04 Å and 2 Cs at 3.81 Å", "Te2": "1 Zn at 2.63 Å, 2 Tm at 3.04 Å and 3 Cs (2 at 3.84 and 1 at 4.07 Å)"}, "shortest_distances_of_other_pairs_Å": {"Tm–Zn": 3.67}, "lowest_mixture_of_other_formulas": [{"formula": "CsTmTe2", "space_group": "P6_3/mmc", "share_of_atoms": 0.667, "formation_energy_eV_per_atom": -1.633, "structure_is_by_analogy": true}, {"formula": "ZnTe", "space_group": "F-43m", "share_of_atoms": 0.333, "formation_energy_eV_per_atom": -0.534, "structure_is_from": "the Materials Project"}], "energy_above_that_mixture_meV_per_atom": -26}, "measured": ["Measured at 153 K: a = 4.347 Å, b = 16.712 Å and c = 11.516 Å (Yao et al., Inorganic Chemistry, 2004; COD 4312037). The relaxed volume is 0.1% larger. In the measured cell, the relaxed fractional coordinates put every atom within 0.02 Å of its measured place.", "Measured: density 5.955 g/cm³ (orthorhombic, 153 K, calculated from X-ray cell).", "Measured: volume 34.86 Å³/atom (153 K, diffraction)."], "notes_on_the_results": {"notes": ["Through its 6 Te, Tm shares edges with 2 Tm and 4 Zn, and corners with 2 Tm (Tm–Te–Tm 143°). Through its 4 Te, Zn shares edges with 4 Tm, and corners with 2 Zn (Zn–Te–Zn 106°). That count leaves out Cs.", "The relaxed crystal is itself among the listed phases, one from the Materials Project, and the Materials Project or the COD lists a sample in its space group.", "No moments survive from a start with parallel spins.", "The band gap is direct, at Γ.", "In VASP's r²SCAN, the gap with spin–orbit coupling is 1.50 eV, against 1.74 eV without it. Its band edges weren't searched for again with spin–orbit coupling, so its gap with that may be too wide."]}, "run_times": {"relaxation_and_ground_state": ["Our DFT code, r²SCAN+rVV10 single point, 2 runs (12 atoms): 17 s (24 k-points, spin-polarised) and 24 s (120 k-points) on 4 vCPUs (Intel Xeon).", "Our DFT code, r²SCAN+rVV10 relaxation (12 atoms, 24 k-points, 7 steps): 30 s on 4 vCPUs (Intel Xeon).", "Our DFT code, r²SCAN+rVV10 single point with band energies (12 atoms, 24 k-points, bands at 49 k-points): 25 s on 16 vCPUs (Intel Xeon).", "Our DFT code, r²SCAN+rVV10 single point with band energies (12 atoms, 24 k-points, bands at 8 k-points): 15 s on 4 vCPUs (Intel Xeon)."]}}